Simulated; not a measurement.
{"formula": "Zr4NiPt", "space_group": "I422", "property": "plasma frequency and Fermi velocity", "method": {"name": "r²SCAN", "program": "The DFT code and BoltzTraP2 26.3.1", "known_error": "In our tests on 28 metals, its plasma frequencies missed the measured ones by 13% in the median and were mostly too high, most of all in the magnets Fe and FeSn, at 1.7 and 2.6 times the measured."}, "notes": ["BoltzTraP2 interpolated the bands from 2844 irreducible k-points. The sums over the Fermi surface are at 300 K, without spin–orbit coupling. The plasma frequency is Drude's, unscreened. All electrons are taken to have one mean free path λ, which isn't calculated. Correlations that make electrons heavier are left out."], "values": {"plasma_frequency_eV": 2.71, "rms_fermi_velocity_1e5_m_per_s": 2.3, "resistivity_times_mean_free_path_1e-16_ohm_m2": 17.1, "lowest_plasma_frequency_eV": 2.65, "highest_plasma_frequency_eV": 2.83, "resistivity_times_mean_free_path_along_best_axis_1e-16_ohm_m2": 16.5, "resistivity_times_mean_free_path_along_worst_axis_1e-16_ohm_m2": 17.4}, "structure": {"cell": {"a": 6.603, "c": 5.325}, "sites": [["Zr", "8j", 0.3386, 0.8386, 0.25], ["Ni", "2a", 0, 0, 0], ["Pt", "2b", 0, 0, 0.5]], "relaxed_in": "r²SCAN", "starting_structure": "a calculated one from the Alexandria database"}, "ground_state": {"method": "r²SCAN", "program": "dft", "energy_above_hull_meV_per_atom": 3, "magnetic_order": "none"}, "notes_on_the_results": {"notes": ["The plasma frequency is 2.65 eV in the ab plane and 2.83 along c, with a root mean square of 2.71. On their own k-mesh, these sums have 1.03 states per eV and atom at the Fermi level.", "The resistivity times λ is 17.4 × 10⁻¹⁶ Ω m² in the ab plane and 16.5 along c, with a harmonic mean of 17.1."]}, "run_times": {"this_property": ["r²SCAN single point with band energies, 2 runs (6 atoms, 360 k-points): 21 s (bands at 75 k-points) and 30 s (bands at 196 k-points) on 4 vCPUs (AMD EPYC).", "r²SCAN single point with band energies, 8 runs (6 atoms, 360 k-points): from 8 s (bands at 320 k-points) to 33 s (bands at 1,422 k-points) on 16 vCPUs (AMD EPYC), summing to 2.6 min.", "BoltzTraP2, band interpolation and Boltzmann transport, 5 runs (6 atoms, 7 bands): from 3 s (75 irreducible k-points) to 56 s (2,844 irreducible k-points) on 4 vCPUs (AMD EPYC), summing to 79 s.", "Together these used 51 vCPU-minutes."]}}